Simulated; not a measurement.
{"formula": "Pd2BiTe", "space_group": "Pbcm", "property": "orbital make-up of the electronic states", "method": {"name": "r²SCAN, with Löwdin's projections of the states", "program": "our DFT code", "known_error": "In our tests on 61 crystals, our DFT code and VASP agreed within 0.05 eV on a centre and 1 point on a share nine times in ten, but another choice of orbitals often changes a share by 10 to 60% of itself, and typically moves a centre by 0.1 eV, or by 0.3 for an early metal's d and 0.7 for a metal's p."}, "notes": ["Our DFT code projects the states on free atoms' orbitals, made orthogonal by Löwdin's method, and our own script averages over energy, so counts and shares are approximate.", "A shell's centre is the mean energy of the middle 80% of its filled states, over all its element's atoms, and its marks are the means around their 10% and 90% points. Its count includes its share of the bonds, so a formally empty shell has one too.", "Energies are from the Fermi level, and states are counted down to −12 eV, or −17 for Bi 6s, Bi 6p, Te 5s and Te 5p. A shell may have gaps between its marks, so its centre is a mean and needn't be a level. Weight in a distant band can pull a mark far out, and the centre too.", "Densities of states are of both spins, and are converged to about 5%, except beside narrow peaks and in dips. Those at the Fermi level are averaged over about 0.1 eV, so beside a steep edge they take in its tail.", "The rest of the states lies in shells that aren't named, such as most elements' outer s, or in no orbital, as between the atoms. Most metals' empty p shells aren't projected on, so their neighbours' counts and shares take in part of that weight.", "These states are calculated without spin–orbit coupling, which would split Bi 6p and Te 5p."], "structure": {"cell": {"a": 8.463, "b": 7.329, "c": 5.72}, "sites": [["Pd", "4c", 0.1164, 0.25, 0], ["Pd", "4c", 0.6369, 0.25, 0], ["Bi", "4d", 0.3794, 0.0916, 0.25], ["Te", "4d", 0.129, 0.5709, 0.25]], "relaxed_in": "r²SCAN", "starting_structure": "a calculated one from the Alexandria database"}, "values": {"filled_shells": {"Pd 4d": {"electrons_per_atom": 9.3, "centre_eV": -3.09, "lower_mark_eV": -4.8, "upper_mark_eV": -1.5}, "Bi 6s": {"electrons_per_atom": 1.8, "centre_eV": -11.01, "lower_mark_eV": -12.1, "upper_mark_eV": -4.8}, "Bi 6p": {"electrons_per_atom": 3.1, "centre_eV": -3.27, "lower_mark_eV": -5.5, "upper_mark_eV": -0.6}, "Te 5s": {"electrons_per_atom": 1.8, "centre_eV": -11.93, "lower_mark_eV": -12.8, "upper_mark_eV": -5.9}, "Te 5p": {"electrons_per_atom": 4.1, "centre_eV": -3.86, "lower_mark_eV": -5.8, "upper_mark_eV": -0.7}}, "states_at_the_fermi_level_per_eV_per_atom": 0.44, "mean_states_per_eV_per_atom_in_ranges_from_the_fermi_level": {"−1.5 to 0 eV": 0.63, "−0.3 to 0 eV": 0.53, "0 to 0.3 eV": 0.37, "0 to 1.5 eV": 0.43}, "shares_at_the_fermi_level_percent": {"Pd 4d": 32, "Te 5p": 31, "Bi 6p": 26, "Bi 6s": 3, "Te 5s": 2, "the rest": 5}, "states_at_the_fermi_level_per_eV_per_atom_of_its_element": {"Pd 4d": 0.28, "Bi 6s": 0.057, "Bi 6p": 0.45, "Te 5s": 0.037, "Te 5p": 0.55}}, "ground_state": {"method": "r²SCAN", "program": "our DFT code", "energy_above_hull_meV_per_atom": 9, "magnetic_order": "none"}, "notes_on_the_results": {"notes": ["Within 1.5 eV of the Fermi level the density of states, per eV and atom and averaged over about 0.1 eV, is highest (0.74) at −1.05 eV. Within 1.5 eV of the Fermi level it is lowest (0.34) at +0.25 eV.", "The remaining notes are on the crystal's structure and ground state.", "The crystal lies 9 meV per atom above another structure of this formula, one built by analogy with a form of Pd₂SbTe, in space group P-6m2."]}, "run_times": {"this_property": ["Our DFT code, r²SCAN single point with density of states (16 atoms, 150 k-points, 864-point k-mesh for the density of states): 97 s on 16 vCPUs (Intel Xeon)."]}}